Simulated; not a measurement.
{"formula": "BaLa2ZnS5", "space_group": "I4/mcm", "property": "lattice thermal conductivity", "of": {"temperature_K": 300}, "method": {"name": "the phonons' Boltzmann equation with three-phonon, four-phonon and isotope scattering, and wave-like tunnelling between branches, on forces from r²SCAN", "program": "The DFT code, phono3py 4.13 and FourPhonon 1.3, with our own scripts for the force constants", "known_error": "In our test of r²SCAN near 300 K on 44 crystals that are bonded in three dimensions, it lay typically 13% above single crystals' measured values and 50% above polycrystals', and one in ten was off by a factor of 2."}, "notes": ["The conductivity is a mean over directions, for the perfect lattice as it is at 0 K, whether or not that survives to this temperature.", "The force constants were fitted to the forces in 66 randomly displaced supercells, with Born charges found by perturbation theory with r²SCAN.", "The strongest bonds set the cubic forces' share, which says little of a loosely held atom.", "The carriers' medians are weighted by the heat that each mode carries, and that of the free path needn't be the product of the other two. These medians follow whichever modes still carry the heat, so more scattering can raise them.", "Branches are counted from the lowest at each wavevector.", "The phonons' mesh has 490 wavevectors, and a listed mode's share of the heat is that of all its equivalent wavevectors together. The modes nearest Γ also stand for the longer waves that the mesh misses, so their shares, and those of the lowest frequencies, depend on the mesh.", "Tunnelling between branches is in the conductivity, and is left out of the shares of the heat and of the medians.", "The grains' walls are taken to scatter every phonon. The values by axis within one grain have the bulk crystal's tunnelling.", "Wavevectors q are in the reciprocal axes of the conventional cell.", "The remaining notes are on the crystal's structure and ground state.", "The gap in r²SCAN is typically 20 to 30% too narrow, by our tests."], "values": {"conductivity_W_per_m_K": 1.4, "conductivity_by_axis_W_per_m_K": {"a": 1.4, "b": 1.4, "c": 1.4}, "isotopically_pure_conductivity_W_per_m_K": 1.4, "conductivity_in_100_nm_grains_W_per_m_K": 1.1, "conductivity_by_axis_within_one_100_nm_grain_W_per_m_K": {"a": 1.1, "b": 1.1, "c": 1.1}, "frequency_below_which_heat_is_carried_in_100_nm_grains_cm-1": {"50%": 48, "90%": 152}, "percent_of_heat_by_the_lowest_three_branches_in_100_nm_grains": 61, "lattice_thermal_diffusivity_mm2_per_s": 0.87, "isochoric_heat_capacity_MJ_per_m3_K": 1.59, "heat_carriers": {"median_free_path_nm": 17, "median_speed_km_per_s": 2.3, "median_lifetime_ps": 6.6, "percent_of_heat_capacity_that_carries_half_the_heat": 0.6}, "frequency_below_which_heat_is_carried_cm-1": {"50%": 40, "90%": 134}, "percent_of_heat_by_frequency_cm-1": {"0 to 20": 14, "20 to 40": 37, "40 to 60": 19, "60 to 80": 5, "80 to 100": 8, "100 to 120": 5, "120 to 140": 3, "140 to 160": 3, "160 to 180": 2, "over 180": 5}, "percent_of_heat_by_branch": {"1": 22, "2": 24, "3": 24, "4": 1, "5": 0, "6": 0, "7 to 54": 28}, "modes_that_carry_the_most_heat": [{"branch": 3, "at": "q = (1/7, 0, 0)", "equivalent_wavevectors": 4, "frequency_cm-1": 27, "speed_km_per_s": 4.4, "lifetime_ps": 20, "percent_of_heat": 5.3}, {"branch": 2, "at": "q = (1/7, 0, 0)", "equivalent_wavevectors": 4, "frequency_cm-1": 17, "speed_km_per_s": 2.7, "lifetime_ps": 51, "percent_of_heat": 5.2}, {"branch": 3, "at": "q = (0, 0, 1/5)", "equivalent_wavevectors": 2, "frequency_cm-1": 23, "speed_km_per_s": 4.7, "lifetime_ps": 43, "percent_of_heat": 4.9}, {"branch": 1, "at": "q = (1/7, 0, 1/5)", "equivalent_wavevectors": 8, "frequency_cm-1": 20, "speed_km_per_s": 2.5, "lifetime_ps": 33, "percent_of_heat": 4.4}, {"branch": 3, "at": "q = (1/7, 0, 1/5)", "equivalent_wavevectors": 8, "frequency_cm-1": 35, "speed_km_per_s": 4.3, "lifetime_ps": 9.8, "percent_of_heat": 3.9}, {"branch": 2, "at": "q = (1/7, 0, 1/5)", "equivalent_wavevectors": 8, "frequency_cm-1": 21, "speed_km_per_s": 2.7, "lifetime_ps": 21, "percent_of_heat": 3.2}, {"branch": 3, "at": "q = (1/7, 1/7, 1/5)", "equivalent_wavevectors": 8, "frequency_cm-1": 45, "speed_km_per_s": 4.1, "lifetime_ps": 6.6, "percent_of_heat": 2.1}, {"branch": 2, "at": "q = (1/7, 1/7, 1/5)", "equivalent_wavevectors": 8, "frequency_cm-1": 26, "speed_km_per_s": 2.4, "lifetime_ps": 18, "percent_of_heat": 2.1}], "heat_capacity_weighted_anharmonic_linewidth_percent_of_frequency": 3.4, "cubic_forces_at_classical_thermal_displacements_percent_of_harmonic": 18, "four_phonon_percent_of_heat_carrying_phonons_scattering": 10, "tunnelling_percent_of_conductivity": 18}, "structure": {"cell": {"a": 8.009, "c": 13.671}, "sites": [["Ba", "4a", 0, 0, 0.25], ["La", "8h", 0.1632, 0.6632, 0], ["Zn", "4b", 0, 0.5, 0.25], ["S", "4c", 0, 0, 0], ["S", "16l", 0.1495, 0.6495, 0.3633]], "relaxed_in": "r²SCAN", "starting_structure": "a measured one from the Crystallography Open Database"}, "ground_state": {"method": "r²SCAN", "program": "dft", "energy_above_hull_meV_per_atom": 0, "magnetic_order": "none"}, "notes_on_the_results": {"notes": ["The conductivity would be 9% higher without four-phonon scattering, and unchanged in the relaxation-time approximation.", "Our own correction for the longest sound waves, which phono3py's mesh samples poorly, gives 12% of the conductivity.", "Tunnelling isn't calculated again for the mean values without four-phonon scattering, with one isotope of each element and in grains, but is held at 0.25 W/(m K).", "By the fitted force constants, the lowest optical mode at Γ is 63 cm⁻¹, with 62% of its kinetic energy on Ba and 35% on La; and the lowest mode of the waves that double the cell, at q = (1/2, 0, 1/2), is 50 cm⁻¹, with 46% of its kinetic energy on Ba, 33% on La and 13% on S.", "A separate calculation of its harmonic spectrum, by frozen waves, found no imaginary mode at its own wavevectors."]}, "run_times": {"this_property": ["Drawing of randomly displaced supercells: 2 s on 4 vCPUs (AMD EPYC).", "r²SCAN single point, 70 runs: from 9 s (54 atoms, 4 k-points) to 86 s (90 atoms, 12 k-points) on 16 vCPUs (AMD EPYC), summing to 26 min.", "r²SCAN DFPT permittivity and Born charges with their ground state (18 atoms, 32 k-points, further k-points of its own for the field's response): 27 s on 16 vCPUs (AMD EPYC).", "phono3py and FourPhonon, phonon Boltzmann transport with three-phonon scattering and randomly sampled four-phonon processes, after a fit of force constants to given forces (18 atoms, 490 three-phonon q-points): 4.1 min on 16 vCPUs (AMD EPYC).", "Together these used 8.1 vCPU-hours."]}}